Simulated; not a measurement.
{"formula": "W2CoRh", "space_group": "I4/mmm", "property": "relaxed structure and formation energy", "method": {"name": "r²SCAN", "program": "our DFT code", "known_error": "On magnetic metals in our tests, it missed measured formation enthalpies by 0.08 eV per atom and volumes by 2% on average. Its competing phases and elements may have used any of our builds. Put on one zero, their energies agreed within 0.13 meV per atom in nine of ten, but about one magnetic run in fifty ended in another state."}, "notes": ["A learned potential took the relaxation's first steps, and DFT finished it. No distortion of lower symmetry was looked for, except any that an order of spins or orbitals brings, so the crystal may be unstable against one.", "The values with spin–orbit coupling rest on a further run, with no atom moved and the spins started along c. All the others leave it out. In our tests on six compounds, our DFT code and VASP differed by 0.01 eV per atom on average in the coupling's effect on the formation energy.", "The hull is built from a list of measured and predicted phases of these elements, in the same method. Most of those were relaxed by a learned potential and then loosely by DFT, which in a few left the potential's cell as it was.", "In our tests the cohesive energies of 22 transition metals missed by 0.4 eV per atom on average, and a compound carries its elements' errors in proportion.", "The states at the Fermi level are averaged over about 0.1 eV.", "The formation energy is relative to bcc W, ferromagnetic fcc Co (lower in r²SCAN than its usual form) and fcc Rh.", "Our list of phases has no other structure of this formula, so none was compared.", "r²SCAN puts the magnetic metals Cr, Fe and Co too low in energy beside many of their compounds, so one that has been made can seem unstable, most of all where that element is among its competing phases. In our tests, the formation energies of CoSb, Co₂P, Zr₂Co, HfCo₂, FeGe, FeSi and Cr₃Si lay about 0.1 to 0.2 eV per atom above measured ones, but those of Pt's alloys with Cr or Fe (CrPt₃, FePt, FePt₃ and Fe₃Pt) lay about as far below.", "r²SCAN can give a metal moments that are too large, or that the real one lacks, and can choose the wrong order."], "values": {"formation_energy_eV_per_atom": 0.041, "energy_above_hull_meV_per_atom": 140, "cohesive_energy_eV_per_atom": 6.49, "band_gap_eV": 0.0, "states_at_fermi_level_per_eV_per_atom": 0.51, "unenhanced_sommerfeld_coefficient_mJ_per_K2_per_mol_of_atoms": 1.2, "density_g_per_cm3": 15.84, "volume_Å3_per_atom": 13.88, "magnetic_order": "antiferromagnetic", "kind_of_order_is_decided_in_this_method": true, "net_moment_μB_per_formula_unit": 0.0, "formation_energy_with_spin_orbit_eV_per_atom": 0.055, "band_gap_with_spin_orbit_eV": 0.0, "states_at_fermi_level_with_spin_orbit_per_eV_per_atom": 0.52, "dimensions_of_bonding": 3, "is_polar": false, "nearest_neighbours_Å": {"Co–Rh": 2.69, "W–W": 2.69}, "neighbours": {"W": "4 W at 2.69 Å, 4 Co at 2.70 Å and 4 Rh at 2.70 Å [cuboctahedron]", "Co": "4 Rh at 2.69 Å and 8 W at 2.70 Å [cuboctahedron]", "Rh": "4 Co at 2.69 Å and 8 W at 2.70 Å [cuboctahedron]"}, "shortest_distances_of_other_pairs_Å": {"Co–Co": 3.81, "Rh–Rh": 3.81}, "lowest_mixture_of_other_formulas": [{"formula": "WRh2", "space_group": "Pnma", "share_of_atoms": 0.375, "formation_energy_eV_per_atom": -0.264, "structure_is_from": "Alexandria"}, {"formula": "W", "share_of_atoms": 0.375}, {"formula": "Co", "share_of_atoms": 0.25}], "energy_above_that_mixture_meV_per_atom": 140}, "structure": {"cell": {"a": 3.807, "c": 7.661}, "sites": [["W", "4d", 0, 0.5, 0.25], ["Co", "2a", 0, 0, 0], ["Rh", "2b", 0, 0, 0.5]], "relaxed_in": "r²SCAN", "before_relaxation": {"source": "a calculated one from the Alexandria database", "space_group": "I4/mmm", "cell": {"a": 3.829, "c": 7.715}, "sites": [["W", "4d", 0, 0.5, 0.25], ["Co", "2a", 0, 0, 0], ["Rh", "2b", 0, 0, 0.5]]}}, "run_times": {"relaxation_and_ground_state": ["The learned potential PET-OMat, first guess at the structure, which DFT may not use (4 atoms): 8 s on 4 vCPUs (AMD EPYC).", "Our DFT code, r²SCAN single point, 7 runs: from 5 s (4 atoms, 600 k-points, light settings) to 26 s (8 atoms, 300 k-points, spin-polarised, light settings) on 4 vCPUs (Intel Xeon), summing to 93 s.", "Our DFT code, r²SCAN single point, 2 runs (spin-polarised): 26 s (8 atoms, 1,944 k-points) and 33 s (16 atoms, 256 k-points, light settings) on 16 vCPUs (Intel Xeon).", "Our DFT code, r²SCAN relaxation (4 atoms, 800 k-points, spin-polarised, 6 steps): 24 s on 4 vCPUs (Intel Xeon).", "Our DFT code, r²SCAN relaxation, 2 runs (spin-polarised): 32 s (4 atoms, 3,888 k-points, 6 steps) and 56 s (8 atoms, 1,944 k-points, 5 steps) on 16 vCPUs (Intel Xeon).", "Our DFT code, r²SCAN single point with band energies (8 atoms, 1,944 k-points, bands at 175 k-points, spin-polarised): 51 s on 16 vCPUs (Intel Xeon).", "Our DFT code, r²SCAN single point with density of states (8 atoms, 216 k-points, 1,728-point k-mesh for the density of states, spin-polarised): 20 s on 16 vCPUs (Intel Xeon).", "Our DFT code, r²SCAN+SOC single point with density of states (8 atoms, 216 k-points, 1,728-point k-mesh for the density of states): 46 s on 16 vCPUs (Intel Xeon).", "Together these used 79 vCPU-minutes."]}}